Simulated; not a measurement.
{"formula": "Sr2TaN3", "space_group": "C2/c", "property": "Seebeck coefficient against doping and temperature", "of": {"carriers": "holes"}, "method": {"name": "Boltzmann equation at a constant relaxation time, on HSE06's bands with spin–orbit coupling, as our own script fitted them to its levels and r²SCAN's", "program": "The DFT code and BoltzTraP2 26.3.1", "known_error": "In our only tests with gaps over 1 eV in r²SCAN, on three oxides and TiCoSb, whose gaps reach 2.2 eV, it fell short of all 14 measured coefficients, typically by a third. Our checks add no k-points between the lines that a note describes, so a value can occasionally be off by several times what they show, above all where many bands cross near an edge, as in a supercell."}, "notes": ["Each mass is that of one parabolic band with as many holes and the same conductivity or Seebeck coefficient.", "The values without an axis are for grains of all orientations side by side. In so low a symmetry the axes are the conductivity's principal ones, which are found anew at each doping and temperature.", "While one sign of carrier conducts, the coefficient depends on how the relaxation time changes with energy, and not on its length. The second set of values has scattering in proportion to the density of states, which in doped crystals missed measurements by more, nearly always falling short, and sometimes had the wrong sign.", "Doping only moves the Fermi level in the static crystal's bands, which is crude at 10²¹ per cm³. Phonon drag and polarons are left out, and whether the crystal can be so doped or so heated isn't calculated.", "The remaining notes are on the crystal's structure and ground state.", "The gap in r²SCAN is typically 20 to 30% too narrow, by our tests."], "caution": "Some of these results are doubtful; see the notes after them.", "structure": {"cell": {"a": 6.014, "b": 11.276, "c": 12.593, "beta": 92.23}, "sites": [["Sr", "8f", 0.2309, 0.116, 0.4234], ["Sr", "8f", 0.2445, 0.2013, 0.8594], ["Ta", "8f", 0.2347, 0.4982, 0.3364], ["N", "4e", 0, 0.5822, 0.25], ["N", "4e", 0, 0.9999, 0.25], ["N", "8f", 0.1714, 0.3373, 0.3745], ["N", "8f", 0.2117, 0.0934, 0.0411]], "relaxed_in": "r²SCAN", "starting_structure": "a measured one from the Crystallography Open Database"}, "values": {"net_doping_per_cm3": [1e+18, 1e+19, 1e+20, 1e+21], "seebeck_coefficient_microvolt_per_K": {"300 K": [664, 466, 276, 109], "600 K": [748, 550, 353, 160], "900 K": [786, 588, 390, 194]}, "seebeck_coefficient_with_scattering_by_density_of_states_microvolt_per_K": {"300 K": [573, 376, 189, 71], "600 K": [687, 489, 294, 118], "900 K": [740, 542, 344, 154]}, "seebeck_coefficient_by_axis_microvolt_per_K": {"best conducting": {"300 K": [667, 470, 279, 107], "600 K": [748, 549, 352, 159], "900 K": [786, 587, 389, 193]}, "second": {"300 K": [686, 489, 299, 121], "600 K": [761, 563, 365, 167], "900 K": [793, 594, 396, 197]}, "third": {"300 K": [607, 409, 220, 82], "600 K": [718, 520, 324, 147], "900 K": [772, 573, 376, 186]}}, "conductivity_over_relaxation_time_1e18_per_ohm_m_s": {"300 K": [0.012, 0.12, 1.2, 10], "600 K": [0.0091, 0.091, 0.9, 7.9], "900 K": [0.007, 0.07, 0.69, 6.2]}, "conductivity_over_relaxation_time_by_axis_1e18_per_ohm_m_s": {"best conducting": {"300 K": [0.024, 0.24, 2.4, 20], "600 K": [0.018, 0.18, 1.8, 16], "900 K": [0.014, 0.14, 1.4, 12]}, "second": {"300 K": [0.0082, 0.082, 0.81, 7.7], "600 K": [0.007, 0.07, 0.69, 6.3], "900 K": [0.0056, 0.056, 0.55, 5.1]}, "third": {"300 K": [0.0047, 0.047, 0.42, 2.2], "600 K": [0.0024, 0.024, 0.23, 1.8], "900 K": [0.0016, 0.016, 0.16, 1.4]}}, "fermi_level_below_the_valence_band_top_eV": {"300 K": [-0.13, -0.07, -0.01, 0.08], "600 K": [-0.33, -0.21, -0.09, 0.05], "900 K": [-0.55, -0.37, -0.19, 0.0]}, "conductivity_mass_in_electron_masses": {"300 K": [2.3, 2.3, 2.3, 2.8], "600 K": [3.1, 3.1, 3.1, 3.6], "900 K": [4.0, 4.1, 4.1, 4.5]}, "seebeck_mass_in_electron_masses": {"300 K": [3.7, 3.8, 3.9, 4.0], "600 K": [3.6, 3.6, 3.6, 3.4], "900 K": [3.2, 3.2, 3.2, 3.0]}, "highest_power_factor_over_relaxation_time_1e10_W_per_m_K2_s": {"300 K": 14, "600 K": 21, "900 K": 23}, "doping_at_that_power_factor_per_cm3": {"300 K": 5e+20, "600 K": 8e+20, "900 K": 1e+21}, "seebeck_coefficient_at_that_power_factor_microvolt_per_K": {"300 K": 156, "600 K": 182, "900 K": 194}, "gap_of_these_bands_eV": 3.51}, "ground_state": {"method": "r²SCAN", "program": "dft", "energy_above_hull_meV_per_atom": 0, "magnetic_order": "none"}, "notes_on_the_results": {"notes": ["The bands are r²SCAN's, corrected by a fit to HSE06's own levels at 36 k-points. Near the edges the fit misses a point that is left out of it by about 6 meV, on average.", "The bands have a gap of 3.51 eV, against a gap of 2.89 eV in r²SCAN with spin–orbit coupling.", "The sums count the calculated bands' states within 1.2 eV of the band edges, with BoltzTraP2's limit on the Fermi function's argument (fd._FD_XMAX) set to 60. For the second set, our script finds the mean squared velocity at each energy in bins of 0.005 meV, on up to eight randomly shifted k-meshes.", "BoltzTraP2 interpolated the bands from 370 k-points that symmetry leaves distinct, and misses further points near the edges by about 3 meV. The crystal's lattice planes lie up to 12.6 Å apart, so each k-point near a band edge was put on a line of 12 across the zone, at right angles to those planes. As a check, the sums were repeated with lines of half as many, and with a Fourier series that is smoother from one line to the next, each time with other random shifts. That changes the given tables of Seebeck coefficients and conductivities by 5% or less, with a coefficient's size taken as at least 86 μV/K and at most 500.", "The highest power factor is sought among the dopings of 10¹⁷ to 10²¹ per cm³ that give the coefficient the carriers' own sign, and leave the Fermi level within 0.5 eV of the gap. At 900 K it is still rising at one of those limits.", "The remaining notes are on the crystal's structure and ground state.", "An estimate puts this formula's other structure higher. It rests on a stored DFT result in the DFT code's r²SCAN+rVV10, shifted by a fit to the scale of the DFT code's r²SCAN. Only the shift depends on a structure that a learned potential relaxed."]}, "run_times": {"this_property": ["r²SCAN+SOC single point with band energies, 6 runs (24 atoms, 24 k-points): from 18 s (bands at 6 k-points) to 86 s (bands at 64 k-points) on 16 vCPUs (AMD EPYC), summing to 4.7 min.", "Gaussian-process model of a hybrid's correction to the bands, 3 runs: 2 s each on 4 vCPUs (AMD EPYC), summing to 6 s.", "HSE06+SOC single point with band energies, 4 runs (24 atoms, 12 k-points, light settings): from 71 s (bands at 6 k-points) to 1.8 min (bands at 9 k-points) on 32 vCPUs (AMD EPYC), summing to 6.0 min.", "r²SCAN+SOC single point with band energies, 3 runs (24 atoms, 24 k-points): from 1.8 min (bands at 74 k-points) to 3.1 min (bands at 73 k-points) on 16 vCPUs (Intel Xeon), summing to 7.6 min.", "BoltzTraP2, band interpolation and Boltzmann transport, 3 runs (24 atoms, 20 bands): from 18 s (370 irreducible k-points) to 20 s (214 irreducible k-points) on 4 vCPUs (AMD EPYC), summing to 58 s.", "Together these used 6.5 vCPU-hours."]}}